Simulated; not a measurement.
{"formula": "KMnBi", "space_group": "P4/nmm", "property": "electric field gradients and quadrupole couplings", "method": {"name": "r²SCAN+rVV10", "program": "dft", "known_error": "In our tests on 74 crystals, none a known magnet or with a U, 83 quadrupole couplings lay typically 10% from the measured ones, but small ones can be far off, and in four salts with nearly degenerate d orbitals Fe's Mössbauer splittings were mostly 1.6 to 3 times too large."}, "notes": ["The gradients are for atoms at rest. Vzz is the tensor's principal value of largest size. A coupling is the size of eQVzz/h, for the isotope's tabulated quadrupole moment Q (Stone, IAEA, INDC(NDS)-0833, 2021, and for Bi arXiv:2503.19488). The gradients are calculated with harder PAW data than usual, which can change the gradients at elements other than Bi by about a tenth.", "Spin–orbit coupling is left out, which can move the gradients at and beside Bi. In our tests it moved some heavy elements' by next to nothing, and Bi's in Bi₂Se₃ by over half.", "The gradients are those of the magnetic state, whose order, uneven filling of the orbitals or slight distortion can give a site a gradient or an asymmetry that the structure's symmetry forbids. Where it makes a site's atoms differ, the largest is given. An NQR line leaves out the hyperfine field of that order, which would split it.", "The remaining notes are on the crystal's structure and ground state.", "The ground state's two gaps alone don't show whether spin–orbit coupling has inverted the bands.", "Without spin–orbit coupling, the gap in r²SCAN+rVV10 of a compound of Pb, Bi or Po can be far wider than the real one, as it is in PbTe and Bi₂Te₃.", "With spin–orbit coupling a gap in r²SCAN+rVV10 is usually too narrow, unless the bands are inverted, so it needn't be nearer the real one than the gap without.", "r²SCAN+rVV10 can choose the wrong magnetic order, or give one to a crystal that really has none."], "structure": {"origin_choice": 2, "cell": {"a": 4.718, "c": 8.254}, "sites": [["K", "2c", 0.25, 0.25, 0.346], ["Mn", "2a", 0.75, 0.25, 0], ["Bi", "2c", 0.25, 0.25, 0.8011]], "relaxed_in": "r²SCAN+rVV10", "starting_structure": "a calculated one from the Materials Project"}, "values": {"sites": {"K": {"Vzz_1e21_V_per_m2": 0.24, "asymmetry": 0.0, "isotope": "39K", "quadrupole_coupling_size_MHz": 0.348, "highest_NQR_line_MHz": 0.174}, "Mn": {"Vzz_1e21_V_per_m2": 1.06, "asymmetry": 0.0, "isotope": "55Mn", "quadrupole_coupling_size_MHz": 8.45, "highest_NQR_line_MHz": 2.54}, "Bi": {"Vzz_1e21_V_per_m2": 1.47, "asymmetry": 0.0, "Vzz_axis": "along c", "isotope": "209Bi", "quadrupole_coupling_size_MHz": 15.0, "highest_NQR_line_MHz": 2.5}}}, "ground_state": {"method": "r²SCAN+rVV10", "program": "dft", "energy_above_hull_meV_per_atom": 0, "magnetic_order": "antiferromagnetic"}, "notes_on_the_results": {"notes": ["By Löwdin's projections, Bi's p orbital along the axis of Vzz holds 1.54 electrons, and the two across it 1.51 each on average. These counts move charge from anions to cations, so they compare only between sites with like neighbours, and to about 0.03 electron. In our tests an imbalance of under 0.2 electron followed the gradient poorly."]}, "run_times": {"this_property": ["r²SCAN+rVV10 single point with electric field gradients (6 atoms, 192 k-points, spin-polarised, 800 eV cutoff): 60 s on 4 vCPUs (AMD EPYC).", "r²SCAN+rVV10 single point (6 atoms, 192 k-points, spin-polarised): 36 s on 4 vCPUs (AMD EPYC).", "Together these used 6.4 vCPU-minutes."]}}